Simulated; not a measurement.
{"formula": "NbV2Fe3", "space_group": "P4/mmm", "property": "magnetic ground state among collinear orders", "method": {"name": "r²SCAN", "program": "dft", "known_error": "On metals of V to Ni other than oxides and halides in our tests, it told rightly whether a magnet has a net moment or is an antiferromagnet in 82 of 96, made strong magnets' net moments 14% too large on average, and gave moments to 13 of 22 that have no magnetic order. Its competing phases and elements may have used any of our builds. Put on one zero, their energies agreed within 0.13 meV per atom in nine of ten, but about one magnetic run in fifty ended in another state."}, "notes": ["The moments are spins alone, and a site's is that within a sphere whose radius is about 0.4 of its atom's shortest bond.", "A label such as Fe1 counts that element's sites, in the structure's order.", "The polarisation is averaged over about 0.1 eV.", "Moments that are too large can reverse the polarisation's sign, as they do in iron.", "r²SCAN puts the magnetic metals Cr, Fe and Co too low in energy beside many of their compounds, so one that has been made can seem unstable, most of all where that element is among its competing phases.", "In our tests r²SCAN made most magnetic metals' net moments too large, a few by over half. A weak moment can be several times too large, and even a large one may not be real."], "caution": "Some of these results are doubtful; see the notes after them.", "values": {"magnetic_order": "ferrimagnetic", "kind_of_order_is_decided_in_this_method": true, "net_moment_μB_per_formula_unit": 3.04, "magnetisation_T": 0.44, "site_moments_μB": {"Nb": -0.24, "V": -1.33, "Fe1": 2.39, "Fe2": 2.25}, "spin_polarisation_at_fermi_level_percent": 15, "list_of_orders": [{"order": "the ground state's order (spins opposed in all of the Fe2–V pairs at 2.51 Å, all of the Fe1–V pairs at 2.55 Å, none of the Fe1–Fe2 pairs at 2.84 Å, none of the Fe1–Fe1 pairs at 2.96 Å and none of the Fe2–Fe2 pairs at 3.43 Å)", "energy_meV_per_magnetic_atom": 0}, {"order": "spins opposed in all of the Fe2–V pairs at 2.51 Å, all of the Fe1–V pairs at 2.55 Å, none of the Fe1–Fe2 pairs at 2.84 Å, none of the Fe1–Fe1 pairs at 2.96 Å and all of the Fe2–Fe2 pairs at 3.43 Å", "energy_meV_per_magnetic_atom": 20}, {"order": "spins opposed in all of the Fe2–V pairs at 2.51 Å, all of the Fe1–V pairs at 2.55 Å, half of the Fe1–Fe2 pairs at 2.84 Å, none of the Fe1–Fe1 pairs at 2.96 Å and all of the Fe2–Fe2 pairs at 3.43 Å (1.3 μB on only half of the V)", "energy_meV_per_magnetic_atom": 53}]}, "structure": {"cell": {"a": 2.958, "c": 9.118}, "sites": [["Nb", "1a", 0, 0, 0], ["V", "2g", 0, 0, 0.3393], ["Fe", "1d", 0.5, 0.5, 0.5], ["Fe", "2h", 0.5, 0.5, 0.1882]], "relaxed_in": "r²SCAN", "starting_structure": "a calculated one from the Alexandria database"}, "ground_state": {"method": "r²SCAN", "program": "dft", "energy_above_hull_meV_per_atom": 88}, "notes_on_the_results": {"notes": ["By their coarse meshes of k-points, the list's energies can be several meV off.", "Spins are opposed in all of the Fe2–V pairs at 2.51 Å and in all of the Fe1–V pairs at 2.55 Å.", "This is the lowest state found from 35 collinear starts. The list's distances and energies, per V or Fe atom, are from rougher runs with fewer k-points, on the structure relaxed from parallel spins. Some spins of a parallel start turned over by themselves, so there is no relaxed parallel state to compare with. The list leaves out further states, from +66 up."]}}